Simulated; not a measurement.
{"formula": "La2Ni5Cu5", "space_group": "Pmmm", "property": "electric field gradients and quadrupole couplings", "method": {"name": "r²SCAN", "program": "our DFT code", "known_error": "In our tests on 74 crystals, 83 quadrupole couplings of various elements lay typically 10% from the measured ones, and within 25% four times in five, though small ones can be far off."}, "notes": ["The gradients are for atoms at rest. Vzz is the tensor's principal value of largest size. A coupling is the size of eQVzz/h, for the isotope's tabulated quadrupole moment Q (Stone, IAEA, INDC(NDS)-0833, 2021). A site's number counts its element's sites in the structure's order."], "caution": "Some of these results are doubtful; see the notes after them.", "values": {"sites": {"La1": {"Vzz_1e21_V_per_m2": 7.7, "asymmetry": 0.09, "isotope": "139La", "quadrupole_coupling_size_MHz": 38.4, "highest_NQR_line_MHz": 8.21}, "La2": {"Vzz_1e21_V_per_m2": 6.45, "asymmetry": 0.32, "isotope": "139La", "quadrupole_coupling_size_MHz": 32.1, "highest_NQR_line_MHz": 6.81}, "Ni1": {"Vzz_1e21_V_per_m2": -2.51, "asymmetry": 0.72, "isotope": "61Ni", "quadrupole_coupling_size_MHz": 9.85, "highest_NQR_line_MHz": 5.33}, "Ni2": {"Vzz_1e21_V_per_m2": -2.59, "asymmetry": 0.63, "isotope": "61Ni", "quadrupole_coupling_size_MHz": 10.1, "highest_NQR_line_MHz": 5.39}, "Ni3": {"Vzz_1e21_V_per_m2": -2.6, "asymmetry": 0.36, "isotope": "61Ni", "quadrupole_coupling_size_MHz": 10.2, "highest_NQR_line_MHz": 5.2}, "Cu1": {"Vzz_1e21_V_per_m2": 5.43, "asymmetry": 0.61, "Vzz_axis": "along b", "isotope": "63Cu", "quadrupole_coupling_size_MHz": 28.9, "highest_NQR_line_MHz": 15.3}, "Cu2": {"Vzz_1e21_V_per_m2": 5.33, "asymmetry": 0.78, "Vzz_axis": "at 62° to its shortest bond (to Ni)", "isotope": "63Cu", "quadrupole_coupling_size_MHz": 28.4, "highest_NQR_line_MHz": 15.6}}}, "structure": {"cell": {"a": 4.036, "b": 5.004, "c": 8.638}, "sites": [["La", "1a", 0, 0, 0], ["La", "1g", 0, 0.5, 0.5], ["Ni", "1d", 0.5, 0, 0.5], ["Ni", "2q", 0, 0, 0.3395], ["Ni", "2r", 0, 0.5, 0.165], ["Cu", "1f", 0.5, 0.5, 0], ["Cu", "4v", 0.5, 0.2491, 0.2515]], "relaxed_in": "r²SCAN", "starting_structure": "a calculated one from the Open Quantum Materials Database"}, "ground_state": {"method": "r²SCAN", "program": "our DFT code", "energy_above_hull_meV_per_atom": 0, "magnetic_order": "none"}, "notes_on_the_results": {"notes": ["By Löwdin's projections, Cu1's d orbitals hold 9.73 electrons, and dxy + dx²−y² − (dxz + dyz)/2 − dz² is −0.02, with z along the axis of Vzz; Cu2's d orbitals hold 9.73 electrons, and dxy + dx²−y² − (dxz + dyz)/2 − dz² is −0.02, with z along the axis of Vzz. These counts move charge from anions to cations, so they compare only between sites with like neighbours, and to about 0.03 electron. A positive imbalance makes Vzz more positive, but uneven p orbitals, which aren't counted, often outweigh it.", "The gradient at Ni1, Ni2 and Ni3 is less sure than the known error says. In our repeats of gradients over 0.3 × 10²¹ V/m² that passed our other checks, our DFT code's and VASP's sizes differed by over a quarter at 17 of 48 sites of Ni and 12 of 44 of Ir, against 4% of all others.", "At La1, La2, Ni1, Ni2 and Ni3, a coarser mesh of k-points may change the gradient by up to a quarter, or by 0.04 × 10²¹ V/m² where it is small."]}, "run_times": {"this_property": ["Our DFT code, r²SCAN single point with electric field gradients (12 atoms, 1,080 k-points): 32 s on 16 vCPUs (AMD EPYC).", "Our DFT code, r²SCAN single point with electric field gradients (12 atoms, 504 k-points): 64 s on 4 vCPUs (AMD EPYC).", "Our DFT code, r²SCAN single point (12 atoms, 504 k-points): 92 s on 4 vCPUs (AMD EPYC).", "Together these used 19 vCPU-minutes."]}}